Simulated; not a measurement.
{"formula": "Ag6InGa2", "space_group": "P-1", "property": "optical response and colour of a metal", "method": {"name": "r²SCAN", "program": "dft", "known_error": "In our tests on 21 metals, its reflectance near 633 nm missed the measured one by 4 percentage points in the median, but by 19 to 28 in copper, TiN and AuAl₂, and in an earlier test by 38 in VN."}, "notes": ["The spectrum is that of independent particles, without local fields or spin–orbit coupling. The free electrons' damping isn't calculated, but taken as 0.1 eV. The transitions between bands are smeared by 0.1 eV, and their lifetimes, which would smooth peaks and dips, are left out.", "A reflectance is a flat surface's at normal incidence, and the colour is that of its mirror reflection in daylight. They and ε are means over polarisations. The film is free-standing and has that mean ε, and the sunlight is AM1.5G. The sphere is far smaller than the wavelength, and a value for a range is a mean over photon energy.", "r²SCAN puts the filled d bands of Ag too high, so any transitions from them begin too low, in a true metal by some tenths of an eV.", "The lowest plasmon is taken as the first energy at which ε₁ rises through zero with an ε₂ under 2, or under 5 if that zero is sharp. The strongest peak of energy loss can lie far higher. Over 8 eV ε₁ often grazes zero, so the plasmon can be many eV wide, and another zero could have counted. Its energy hasn't been tested against measurement."], "values": {"unscreened_plasma_energy_of_free_electrons_eV": 6.01, "least_unscreened_plasma_energy_over_polarisations_eV": 5.29, "polarisation_of_plasmon_and_onset": "in the direction in which the crystal conducts best", "lowest_plasmon_eV": 9.57, "interband_onset_eV": null, "reflectance_percent": {"450 nm": 71, "550 nm": 72, "633 nm": 73, "650 nm": 74}, "permittivity_at_633_nm": {"ε1": -17, "ε2": 19}, "interband_ε2": {"0.5 eV": 103, "0.75 eV": 77, "1 eV": 48, "1.25 eV": 35, "1.5 eV": 27, "2 eV": 18, "3 eV": 8.7, "5 eV": 3.4}, "plasmonic_quality_−ε1/ε2_at_633_nm": 0.9, "colour_CIELAB": {"L*": 88, "a*": 0, "b*": 1, "C*": 1}, "sunlight_absorbed_by_an_opaque_piece_percent": 24, "daylight_through_a_10_nm_film_percent": 22, "width_of_hyperbolic_range_eV": 0.0, "absorption_of_a_small_sphere_in_water_um2_per_um3": {"400 to 700 nm": 13, "700 to 1350 nm": 2.9}, "mean_interband_ε2_from_800_to_2500_nm": 55}, "structure": {"cell": {"a": 5.09, "b": 5.361, "c": 7.036, "alpha": 78.44, "beta": 67.92, "gamma": 65.06}, "sites": [["Ag", "2i", 0.0279, 0.2306, 0.5652], ["Ag", "2i", 0.2298, 0.3853, 0.0959], ["Ag", "2i", 0.3971, 0.6536, 0.6732], ["In", "1a", 0, 0, 0], ["Ga", "2i", 0.4886, 0.8841, 0.2748]], "relaxed_in": "r²SCAN", "starting_structure": "a calculated one from the Alexandria database"}, "ground_state": {"method": "r²SCAN", "program": "dft", "energy_above_hull_meV_per_atom": 43, "magnetic_order": "none"}, "notes_on_the_results": {"notes": ["The free electrons' plasma energy is 6.01 eV (7.0 at 40° from a, 5.6 at 50° from b and 5.3 at 14° from c). The plasmon is given for light polarised in the direction in which the crystal conducts best. With the transitions between bands, the lowest plasmon lies at 9.57 eV, where that polarisation's ε₁ rises through zero and ε₂, with the free electrons' part, is 1.7.", "For light polarised in the direction in which the crystal conducts best, the ε₂ of the transitions between bands is already over 1 at 0.3 eV, the lowest energy that is looked at, so no onset is given. A clear window, in which it stays under 1 just above the plasmon, is looked for only where the plasmon lies under 5 eV.", "At 633 nm, by axis, ε is −22 + 15i at 28° from a, −18 + 21i at 30° from c and −11 + 20i at 51° from b. Depending on the polarisation, the reflectance runs from 66 to 80%, a contrast of 14 points.", "The absorption of a small sphere of it in water has no strong, clear peak between 0.5 and 5 eV, but rises to 140 μm² per μm³ by 5 eV. The sphere's plasmon needs ε₁ near −3.5 and a small ε₂."]}, "run_times": {"this_property": ["r²SCAN single point with independent-particle optics (9 atoms, 432 k-points, 127 bands, k·p interpolation between the k-points): 75 s on 16 vCPUs (AMD EPYC)."]}}